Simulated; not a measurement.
{"formula": "Ba9In4", "space_group": "I4/m", "property": "surface energy and work function", "of": {"face": "(1 1 0)", "terminations": ["In, with Ba at 0.40 Å beneath it as cut", "Ba, with Ba at 0.28 Å beneath it as cut"]}, "method": {"name": "r²SCAN on a slab", "program": "dft", "known_error": "In our r²SCAN tests on four faces of Fe and Ni, work functions were 0.25 to 1.0 eV too low, and Fe's mean surface energy matched measurement; other magnets' are untested."}, "notes": ["Those differ slightly, which adds to the error of any difference between the runs, and can by itself fail a check.", "The slab was started in the crystal's magnetic order, and no other was tried at the face.", "The surface stress is rough: in our test on one face of a metal, it went from 0.8 to 1.9 N/m with the mesh and the thickness.", "The cut breaks 13.4 Ba–Ba (3.96 to 4.59 Å) and 10.0 Ba–In (3.56 to 4.20 Å) bonds per nm², for the two new faces together.", "The slab's two sides differ, so its energy and stress are their means, and any pair of numbers is in the order of the terminations.", "The slab is bare and stoichiometric. A learned potential (PET-OMat) chose its cut and starting positions, from which r²SCAN relaxed it, with its middle held. A reconstruction may have been missed, and no other thickness was tried."], "caution": "The crystal's structure or ground state is in some doubt; see the notes after the results.", "structure": {"cell": {"a": 14.111, "c": 6}, "sites": [["Ba", "2a", 0, 0, 0], ["Ba", "8h", 0.1158, 0.3704, 0], ["Ba", "8h", 0.3122, 0.6099, 0], ["In", "8h", 0.099, 0.7612, 0]], "relaxed_in": "r²SCAN", "starting_structure": "a calculated one from the Materials Project", "slab": {"atoms": 26, "thickness_A": 20.0, "surface_cell": {"a": 6.0, "b": 10.42, "gamma": 73.3}}}, "values": {"mean_surface_energy_J_per_m2": 0.44, "work_function_eV": [2.37, 2.17], "mean_tensile_surface_stress_averaged_over_directions_N_per_m": 0.6, "outer_atoms_move_out_from_slab_middle_A": [{"In": -0.7}, {"Ba": 0.06}]}, "ground_state": {"method": "r²SCAN", "program": "dft", "energy_above_hull_meV_per_atom": 14, "magnetic_order": "ferromagnetic", "kind_of_order_is_decided_in_this_method": false}, "notes_on_the_results": {"notes": ["Another cut of this face gives 0.45 J/m², as the mean of its two sides.", "Another cut of this face gives 0.48 J/m².", "The remaining notes are on the crystal's structure and ground state.", "The magnetic order is undecided, since a rougher run with opposed spins, which are slight within the atomic spheres, ended near or below parallel spins and wasn't followed up. DFT often gives a metal weak moments that the real one lacks, so this one's may not be real."]}, "run_times": {"this_property": ["The learned potential PET-OMat, first guess at the structure, which DFT may not use (13 atoms): 10 s on 4 vCPUs (AMD EPYC).", "The learned potential PET-OMat, screening and relaxations of candidate slabs, 3 runs (at most 96 atoms): from 27 s (1 face) to 3.1 min (13 faces) on 16 vCPUs, summing to 4.3 min.", "r²SCAN relaxation in a fixed cell, 4 runs (spin-polarised, cell with vacuum, 5 steps): from 3.3 min (52 atoms, 9 k-points) to 12 min (52 atoms, 14 k-points) on 16 vCPUs (AMD EPYC), summing to 32 min.", "r²SCAN relaxation in a fixed cell (52 atoms, 14 k-points, spin-polarised, cell with vacuum, 6 steps): 20 min on 32 vCPUs (Intel Xeon).", "r²SCAN single point, with its SCF unconverged (26 atoms, 40 k-points, spin-polarised, cell with vacuum): 35 min on 16 vCPUs (AMD EPYC).", "r²SCAN single point (26 atoms, 40 k-points, spin-polarised, cell with vacuum): 50 min on 32 vCPUs (Intel Xeon).", "r²SCAN single point (13 atoms, 420 k-points, spin-polarised): 20 min on 16 vCPUs (AMD EPYC).", "r²SCAN single point, 9 runs (spin-polarised): from 1.9 min (13 atoms, 400 k-points) to 18 min (26 atoms, 60 k-points, cell with vacuum) on 16 vCPUs (AMD EPYC), summing to 69 min.", "r²SCAN single point (52 atoms, 20 k-points, spin-polarised, cell with vacuum): 8.9 min on 32 vCPUs (AMD EPYC).", "r²SCAN relaxation in a fixed cell, with its SCF unconverged (26 atoms, 28 k-points, spin-polarised, cell with vacuum): 20 min on 16 vCPUs (AMD EPYC).", "r²SCAN relaxation in a fixed cell (26 atoms, 28 k-points, spin-polarised, cell with vacuum, 7 steps): 1.8 h on 32 vCPUs (AMD EPYC).", "Together these used 148 vCPU-hours.", "These runs were for 6 cuts of its faces together."]}}